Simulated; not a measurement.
{"formula": "Zr3SnO", "space_group": "Cmcm", "property": "Bader charges", "method": {"name": "r²SCAN, with Bader's analysis of the density", "program": "our DFT code", "known_error": "In our tests on over 100 crystals, our DFT code's and VASP's mean charges of an element differed by 0.01 e in the median, and by about 0.3 e at most, in perchlorates, where our DFT code's match a calculation with all the electrons."}, "notes": ["A Bader charge is not an oxidation state: in a salt it's usually smaller, and in an alloy it also counts how the atoms share the space.", "Our own script averages the atoms' charges, and gives any maximum of the density on a bond between two like atoms of a non-metal or metalloid to those atoms.", "Electrons between the atoms, as in an electride, count as an atom's unless the density has a maximum there.", "The values leave out spin–orbit coupling."], "structure": {"cell": {"a": 3.552, "b": 11.428, "c": 8.974}, "sites": [["Zr", "4c", 0, 0.0434, 0.25], ["Zr", "8f", 0, 0.3706, 0.0428], ["Sn", "4c", 0, 0.7483, 0.25], ["O", "4a", 0, 0, 0]], "relaxed_in": "r²SCAN", "starting_structure": "a calculated one from the Alexandria database"}, "values": {"mean_charges_e": {"Zr": 1.09, "Sn": -1.77, "O": -1.5}, "mean_basin_volumes_Å3": {"Zr": 17.1, "Sn": 28.8, "O": 11.1}}, "ground_state": {"method": "r²SCAN", "program": "our DFT code", "energy_above_hull_meV_per_atom": 98, "magnetic_order": "none"}, "run_times": {"this_property": ["Our DFT code, r²SCAN single point with Bader charges (10 atoms, 576 k-points): 34 s on 4 vCPUs (AMD EPYC)."]}}